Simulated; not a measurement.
{"formula": "PbGaNbO5", "space_group": "C2/c", "property": "Bader charges", "method": {"name": "r²SCAN, with Bader's analysis of the density", "program": "our DFT code", "known_error": "In our tests on over 100 crystals, our DFT code's and VASP's mean charges of an element differed by 0.01 e in the median, and by about 0.3 e at most, in perchlorates, where our DFT code's match a calculation with all the electrons."}, "notes": ["Sites are numbered by element in the order of the structure's list, and are given only where an element's atoms differ by 0.05 e or more.", "A Bader charge is not an oxidation state: in a salt it's usually smaller, and in an alloy it also counts how the atoms share the space.", "Our own script averages the atoms' charges, and gives any maximum of the density on a bond between two like atoms of a non-metal or metalloid to those atoms.", "The values leave out spin–orbit coupling.", "The remaining notes are on the crystal's structure and ground state.", "The gap in r²SCAN is typically 20 to 30% too narrow, by our tests."], "structure": {"cell": {"a": 6.975, "b": 9.291, "c": 7.516, "beta": 114.36}, "sites": [["Pb", "4e", 0, 0.3269, 0.25], ["Ga", "4e", 0, 0.6855, 0.25], ["Nb", "4a", 0, 0, 0], ["O", "4e", 0, 0.0615, 0.25], ["O", "8f", 0.0953, 0.2008, 0.6015], ["O", "8f", 0.2044, 0.4377, 0.9115]], "relaxed_in": "r²SCAN", "starting_structure": "a calculated one from the Alexandria database"}, "values": {"mean_charges_e": {"Pb": 1.49, "Ga": 1.95, "Nb": 2.91, "O": -1.27}, "charges_of_unlike_sites_e": {"O1": -1.23, "O2": -1.29, "O3": -1.28}, "mean_basin_volumes_Å3": {"Pb": 21.2, "Ga": 8.9, "Nb": 8.9, "O": 14.4}}, "ground_state": {"method": "r²SCAN", "program": "our DFT code", "energy_above_hull_meV_per_atom": 24, "magnetic_order": "none"}, "run_times": {"this_property": ["Our DFT code, r²SCAN single point with Bader charges (16 atoms, 175 k-points): 9 s on 16 vCPUs (Intel Xeon)."]}}